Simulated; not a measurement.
{"property": "core-level binding energies and their shifts (XPS)", "surface": "hydroxylated monoclinic HfO₂(-111), with 2.3 terminal OH and 2.3 bridging OH per nm²", "species": "SOCl2 (thionyl chloride), adsorbed whole. 2 of its Cl are each bonded to 1 Hf of the surface; its S is bonded to 1 O of the surface. It accepts 1 hydrogen bond.", "structure_from": "r²SCAN+rVV10 in our DFT code relaxed it, after a search with a learned potential. It's the lowest structure found in which the adsorbate stays whole, but the search also met a lower product of a reaction. In that functional it lies at -1.54 eV from the clean slab and the free adsorbate.", "series": ["Core levels after adsorption of chlorinating gases on hydroxylated monoclinic HfO₂(-111), with 2.3 terminal OH and 2.3 bridging OH per nm², changing the gas", "Core levels after adsorption of compounds of S on hydroxylated monoclinic HfO₂(-111), with 2.3 terminal OH and 2.3 bridging OH per nm², changing the ligands", "Core levels after adsorption of SOCl2 on hydroxylated crystalline oxides, changing the oxide", "Core levels after adsorption of SOCl2 on the metals, nitrides and oxides that meet in selective deposition, changing the surface", "Core levels after adsorption of SOCl2 on monoclinic HfO₂(-111), changing how the surface is ended"], "slab": "The slab was cut from the bulk crystal, with 3 trilayers, of which the lowest is held. Water was split on it, at places that were sought with the learned potential PET-MAD and ranked in r²SCAN+rVV10. Its back has the same ending, which is held too. Here its cell has 12 H, 79 O, 36 Hf, S and 2 Cl in all, on 1.31 nm², which makes 0.76 of the added species per nm². A terminal OH can lean over to bridge two Hf at almost no change of energy, so an adsorbate can move it. On the like face of ZrO₂ every OH is bridging.", "definition": "A binding energy is the energy that takes one electron out of that atom's core shell, with the other electrons relaxed and the nuclei held, as in the main line of an X-ray photoelectron spectrum (XPS). It counts from the clean face's vacuum level, with the substrate's own lines held where they are on the clean face, as spectra are aligned in practice. A measured spectrum counts from the sample's Fermi level, and so lies several eV lower, so it's the distances between the lines here, the substrate's included, that compare with one. A shift is this line less the other, so that a positive one is a higher binding energy. Its initial-state part is the change in the depth of the shell's Kohn–Sham level without a hole, and its final-state part is the rest, which is negative where the hole is better screened. Satellites, multiplets and vibrations are left out.", "method": "Plane-wave PAW DFT in VASP 6.6.1, in r²SCAN, HSE06 and PBEsol, all on that one structure, with a cutoff of 450 eV, real-space projectors, Gaussian smearing of 0.05 eV, the Γ point, and the Coulomb kernel cut off across the vacuum. The PAW files are H, O, Hf_sv_GW, S_GW and Cl_GW. Each energy is the difference of two self-consistent total energies, with and without the hole (ΔSCF). The hole is spherical and has no spin, and the rest of the core is frozen. The runs have no spin. The electron leaves the slab. Our own classical correction turns the thin slab, with a hole in every cell, into a thick solid with one hole. It treats the hole as a charge in a layered dielectric (after Komsa and Pasquarello, Phys. Rev. Lett. 110, 095505, 2013), whose permittivity is the slab's own answer to a field in r²SCAN. With a hole the bands' fillings are held, with few or no empty bands, so VASP's warnings of too few bands and of their order are expected. The energy is minimised until a step gains under 3 meV, or for at most 16 steps (twice, if those still gain over 30), in PBEsol from the ground state's orbitals, and then in each other functional from the last one's. That aims at the state which grows out of the ground state, though where the hole pulls an empty level down, electrons can drift into it. Charges are Bader's, from critic2, and count the hole's own. They're only a rough guide to a shift, since a hole makes its atom's basin swell, and the border between two atoms of one element moves easily. So a species' gain of Bader electrons overstates what the hole draws from the slab, most of all where its atom is bonded to the surface. A bond here is a distance within about 0.4 Å of the sum of two covalent radii.", "scale": "The calculation gives only differences, so each functional is made to match one measured line of each element, which no shift depends on: Cl 2p3/2 at 207.39 eV in HCl gas (as given by Beach, 1985); S 2p3/2 at 170.2 eV in H2S gas (as given by Jolly, 1980); O 1s at 539.9 eV in H2O gas (as given by Ozaki et al., 2016); Hf 4f7/2 at 14.2 eV from the Fermi level in hafnium (as given by the X-Ray Data Booklet), with HSE06 made to match r²SCAN on HfCl4 gas instead. ", "known_errors": "Our lab check was on OH, water and small molecules on oxides, half of them on TiO₂. r²SCAN missed 14 measured shifts between two lines of one element in one sample by 0.30 eV on average, or 11% of their mean size (HSE06 by 0.31 eV and PBEsol by 0.29 eV), and by 1.1 at most, and had the right sign in 14 of the 14 of 0.2 eV or more. It missed 4 distances between lines of unlike elements by 0.34 eV on average, or 0.16% (HSE06 by 0.26 eV and PBEsol by 0.53 eV), and by 0.5 at most. That met our own marks. It had no case like this one, with such a species on this sort of substrate, so these values' errors may be larger. A transition metal's own line in a compound is less sure: r²SCAN missed 6 measured shifts of Ti, Cr, Fe and Co between gases by 0.45 eV on average, or 18% (HSE06 by 0.30 eV). The scale of Hf is set in a metallic crystal, and carries over to other materials less well. On such scales r²SCAN's binding energies of gases were off from measurements by -0.1 to +0.1 eV for Sn, -1.2 to -0.3 eV for Ti, -1.1 to -0.3 eV for Cr, +0.3 to +0.4 eV for Fe and +0.2 to +0.9 eV for Co (at most 0.3%), and no other element was tested. A distance between such a line and another element's has that error too, and shifts between like compounds should be surer. On the molecules by which we chose the PAW files, r²SCAN's shifts differed on average from those of all-electron PySCF, whose whole core relaxes, by 0.09 eV for Cl (3%; 7 molecules; 0.03 eV in the final-state part alone), 0.29 eV for S (6%; 6 molecules; 0.05 eV in the final-state part alone), 0.03 eV for O (2%; 8 molecules; 0.05 eV in the final-state part alone) and 0.04 eV for Hf (2%; 3 molecules; 0.25 eV in the final-state part alone). In tests on a few insulators and semiconductors, a line moved by 0.03 eV on average and 0.16 at most with the holes twice as far apart, at the same coverage (21 holes, in PBEsol); by 0.03 eV on average and 0.10 at most with a thicker slab (9 holes, in PBEsol); by 0.01 eV on average and 0.08 at most with a finer k-mesh (15 holes, in PBEsol); by 0.03 eV on average and 0.13 at most with a cutoff of 600 eV and exact projectors (9 holes, in r²SCAN). Between our thin slabs of one compound, the distance of the substrate's own lines from each other varies by up to about 0.4 eV (0.7 in SrTiO₃). No shift of a surface species from a free molecule was checked against measurements, and such a one also has the error of the face's vacuum level. The lines are for this coverage, and include the field of the species in the other cells. In three PBEsol tests outside metals, a quarter of the coverage moved a line by 0.14 to 0.37 eV, or 14 to 27% of the species' change to the vacuum level. A line also depends on its structure: bonds 0.02 Å shorter moved one molecule's Hf 4f by 0.22 eV.", "doubts_on_the_structure": ["It counts as whole, but has 1 S–Cl bond stretched by over 18%, and so has gone part of the way to a reaction."], "substrate": {"about": "Its own lines are of a hole on one atom near the clean slab's middle, which is only 5 Å under its outermost atoms, moved by their initial-state shifts to the mean of that element's atoms there.", "binding_energy_eV": {"Hf 4f7/2": {"r²SCAN": 21.33, "HSE06": 21.31, "PBEsol": 20.97}, "O 1s": {"r²SCAN": 535.2, "HSE06": 535.2, "PBEsol": 535.35}}, "standard_deviation_of_those_atoms'_levels_in_r²SCAN_eV": {"Hf": 0.05, "O": 0.21}, "electronic_permittivity_in_the_slab's_middle_in_r²SCAN": 4.5, "change_of_the_vacuum_level_from_the_clean_face's_in_r²SCAN_eV": 0.56}, "lines": [{"line": "Cl 2p3/2", "atom": "Cl1", "which_is": "Cl in SOCl2, bonded to S, and to Hf of the surface", "atoms_like_it_with_itself": 1, "bond_lengths_ang": {"S": [2.33], "surface Hf": [2.68]}, "height_over_the_clean_face's_outermost_heavy_atom_ang": 0.8, "binding_energy_eV": {"r²SCAN": 203.38, "HSE06": 203.4, "PBEsol": 203.42}, "shifts": [{"from": "free SOCl2's Cl bonded to S", "eV": {"r²SCAN": -3.04, "HSE06": -3.05, "PBEsol": -3.0}, "initial-state_part_in_r²SCAN_eV": -1.48, "final-state_part_in_r²SCAN_eV": -1.56}], "in_r²SCAN": {"bader_charge_without_and_with_the_hole_e": [-0.47, 0.09], "species'_gain_of_bader_electrons_with_the_hole": 0.23, "correction_for_the_hole's_images_already_included_eV": 2.58}}, {"line": "S 2p3/2", "atom": "S2", "which_is": "S in SOCl2, bonded to O and Cl, and to O of the surface", "atoms_like_it_with_itself": 1, "bond_lengths_ang": {"O": [1.45], "Cl": [2.33], "surface O": [1.62]}, "hydrogen_bonds": ["accepted from O, 2.60 Å from the H"], "height_over_the_clean_face's_outermost_heavy_atom_ang": 0.9, "doubt": "Its energy was slow to settle, probably as electrons drifted into a level that the hole pulls down. So every functional's value may include some or all of that transfer, and a measured line may be split, or lie higher. ", "binding_energy_eV": {"r²SCAN": 171.96, "HSE06": 172.32, "PBEsol": 171.7}, "shifts": [{"from": "free SOCl2's S bonded to O and 2 Cl", "eV": {"r²SCAN": -2.43, "HSE06": -2.26, "PBEsol": -2.46}, "initial-state_part_in_r²SCAN_eV": -0.78, "final-state_part_in_r²SCAN_eV": -1.65}], "in_r²SCAN": {"bader_charge_without_and_with_the_hole_e": [2.14, 1.68], "species'_gain_of_bader_electrons_with_the_hole": 0.64, "correction_for_the_hole's_images_already_included_eV": 2.56}}, {"line": "O 1s", "atom": "O3", "which_is": "O in SOCl2, bonded to S", "atoms_like_it_with_itself": 1, "bond_lengths_ang": {"S": [1.45]}, "hydrogen_bonds": ["accepted from O, 1.72 Å from the H"], "height_over_the_clean_face's_outermost_heavy_atom_ang": 1.7, "binding_energy_eV": {"r²SCAN": 536.75, "HSE06": 536.77, "PBEsol": 536.79}, "shifts": [{"from": "the substrate's own line", "eV": {"r²SCAN": 1.55, "HSE06": 1.57, "PBEsol": 1.44}, "initial-state_part_in_r²SCAN_eV": 0.93, "final-state_part_in_r²SCAN_eV": 0.62}, {"from": "free SOCl2's O bonded to S", "eV": {"r²SCAN": -2.39, "HSE06": -2.29, "PBEsol": -2.41}, "initial-state_part_in_r²SCAN_eV": -1.03, "final-state_part_in_r²SCAN_eV": -1.36}], "in_r²SCAN": {"bader_charge_without_and_with_the_hole_e": [-1.25, -0.74], "species'_gain_of_bader_electrons_with_the_hole": 0.3, "correction_for_the_hole's_images_already_included_eV": 2.63}}, {"line": "Cl 2p3/2", "atom": "Cl4", "which_is": "Cl in SOCl2, bonded to Hf of the surface", "atoms_like_it_with_itself": 1, "bond_lengths_ang": {"surface Hf": [2.53]}, "height_over_the_clean_face's_outermost_heavy_atom_ang": 0.9, "binding_energy_eV": {"r²SCAN": 203.16, "HSE06": 203.15, "PBEsol": 203.23}, "shifts": [{"from": "free SOCl2's Cl bonded to S", "eV": {"r²SCAN": -3.27, "HSE06": -3.31, "PBEsol": -3.2}, "initial-state_part_in_r²SCAN_eV": -1.83, "final-state_part_in_r²SCAN_eV": -1.44}], "in_r²SCAN": {"bader_charge_without_and_with_the_hole_e": [-0.56, 0.07], "species'_gain_of_bader_electrons_with_the_hole": 0.24, "correction_for_the_hole's_images_already_included_eV": 2.58}}, {"line": "Hf 4f7/2", "atom": "Hf5", "which_is": "surface Hf bonded to 6 O, and to Cl of the species", "atoms_like_it_with_itself": 2, "bond_lengths_ang": {"O": [1.96, 2.1, 2.13, 2.16, 2.17, 2.52], "species Cl": [2.53]}, "height_over_the_clean_face's_outermost_heavy_atom_ang": -1.6, "binding_energy_eV": {"r²SCAN": 21.52, "HSE06": 21.5, "PBEsol": 21.15}, "shifts": [{"from": "the substrate's own line", "eV": {"r²SCAN": 0.19, "HSE06": 0.2, "PBEsol": 0.18}, "initial-state_part_in_r²SCAN_eV": 0.12, "final-state_part_in_r²SCAN_eV": 0.07}], "in_r²SCAN": {"bader_charge_without_and_with_the_hole_e": [2.61, 2.74], "range_of_the_like_atoms'_initial-state_shifts_from_this_one_eV": [0.0, 0.11], "correction_for_the_hole's_images_already_included_eV": 2.35}}, {"line": "O 1s", "atom": "O6", "which_is": "surface O bonded to 3 Hf, and to S of the species", "atoms_like_it_with_itself": 1, "bond_lengths_ang": {"Hf": [2.36, 2.52, 2.72], "species S": [1.62]}, "height_over_the_clean_face's_outermost_heavy_atom_ang": -0.7, "binding_energy_eV": {"r²SCAN": 537.1, "HSE06": 537.12, "PBEsol": 537.09}, "shifts": [{"from": "the substrate's own line", "eV": {"r²SCAN": 1.9, "HSE06": 1.93, "PBEsol": 1.74}, "initial-state_part_in_r²SCAN_eV": 1.62, "final-state_part_in_r²SCAN_eV": 0.28}], "in_r²SCAN": {"bader_charge_without_and_with_the_hole_e": [-1.33, -0.8], "correction_for_the_hole's_images_already_included_eV": 2.5}}], "agreement_of_the_functionals": {"shifts_whose_sign_they_agree_on": 7, "shifts_whose_sign_they_disagree_on": 0, "their_mean_span": "0.12 eV, or 5% of the shifts' mean size"}, "clean_face's_top_atoms'_binding_energies_in_r²SCAN_eV": ["O bonded to H and Hf, 0.0 Å deep: 535.96", "Hf bonded to 7 O, 1.9 Å deep: 21.28", "Hf bonded to 7 O, 2.2 Å deep: 21.59", "O bonded to H and 2 Hf, 0.6 Å deep: 536.22", "O bonded to 3 Hf, 1.3 Å deep: 534.75", "O bonded to 3 Hf, 1.2 Å deep: 535.15", "Hf bonded to 6 O, 1.9 Å deep: 21.52", "O bonded to 4 Hf, 2.8 Å deep: 535.51", "O bonded to 3 Hf, 2.0 Å deep: 534.75", "O bonded to 3 Hf, 1.7 Å deep: 535.11", "O bonded to 3 Hf, 3.2 Å deep: 535.19"], "structure": {"about": "In Å, with z along the outward normal. The atoms with lines are numbered, and the rest of the species and the slab's nearest atoms follow.", "cell_ang": [[11.87, 0.0, 0.0], [-4.945, 11.033, 0.0], [0.0, 0.0, 23.0]], "atoms": ["Cl1 0.00 0.00 0.00", "S2 -0.43 2.29 0.07", "O3 -1.61 2.23 0.90", "Cl4 -0.44 4.85 0.12", "Hf5 0.02 4.57 -2.35", "O6 -0.83 2.35 -1.50", "H -3.03 2.41 -0.05", "O 1.23 6.04 -2.84", "O 0.86 3.37 -3.86", "O -1.80 4.32 -3.43", "O 1.77 3.65 -1.48", "O -1.11 6.41 -2.12", "Hf -0.48 0.30 -2.62", "H 2.25 4.35 -0.97", "O -3.60 2.37 -0.83", "Hf -3.21 2.87 -2.71", "O -2.48 0.99 -3.34", "O 1.50 0.97 -2.55", "O -1.79 -1.21 -2.02", "O -2.57 9.41 -0.90", "O 0.58 -1.42 -2.82", "Hf 0.13 7.90 -2.79", "Hf 2.67 2.59 -3.04", "Hf -2.91 6.27 -3.04", "O -0.14 5.02 -5.84", "H -4.15 0.75 -1.04", "H -3.41 8.03 -1.07", "H -1.81 9.38 -0.31"]}, "run_times": ["the ground state of a slab in VASP, in PBEsol and then r²SCAN and then HSE06, with its answer to a field (130 atoms): 2,644 s on 16 vCPUs (Intel Xeon).", "a core hole of a slab in VASP, in PBEsol and then r²SCAN and then HSE06, 6 runs (130 atoms): 1,785 to 2,505 s each on 16 vCPUs (Intel Xeon)."]}